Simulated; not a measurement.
{"formula": "SrBi2Nb2O9", "space_group": "Cmc2_1", "property": "spin–orbit splittings at the band edges", "method": {"name": "r²SCAN with spin–orbit coupling", "program": "dft", "known_error": "In our tests on 11 semiconductors with no atom heavier than tellurium, r²SCAN's split-off energies were typically 5% under the measured ones (in Carrier and Wei, arXiv:cond-mat/0403409), while its gaps are usually too narrow, and its spin splittings have had only one test against measurement (Sakano et al., arXiv:1205.3005)."}, "notes": ["The bands, and so the gap, were made self-consistent with spin–orbit coupling, with no atom moved.", "Coordinates of k are in the reciprocal axes of the conventional cell."], "structure": {"cell": {"a": 24.981, "b": 5.573, "c": 5.591}, "sites": [["Sr", "4a", 0, 0.25, 0], ["Bi", "8b", 0.1998, 0.2188, 0.078], ["Nb", "8b", 0.0835, 0.2504, 0.4966], ["O", "4a", 0, 0.297, 0.4636], ["O", "8b", 0.0675, 0.0188, 0.7378], ["O", "8b", 0.0847, 0.4754, 0.1987], ["O", "8b", 0.1567, 0.1833, 0.4613], ["O", "8b", 0.2501, 0.479, 0.2829]], "relaxed_in": "r²SCAN", "starting_structure": "a calculated one from the Materials Project"}, "values": {"r²SCAN_gap_without_the_coupling_eV": 2.82, "r²SCAN_gap_with_the_coupling_eV": 2.84, "valence_top_at": "zone-boundary point k = (1, 0, 0)", "conduction_bottom_at": "near k = (0.04, 0.01, 0.01)", "valence_spin_splitting_meV": 0, "valence_spin_splitting_coefficient_α_eV_Å": "under 0.05", "conduction_spin_splitting_meV": 6, "conduction_spin_splitting_coefficient_α_eV_Å": 0.18}, "measured": ["Measured: band gap 3.43 eV (powder, UV-visible absorption edge).", "Measured: band gap 3.43 eV (orthorhombic)."], "ground_state": {"method": "r²SCAN", "program": "dft", "energy_above_hull_meV_per_atom": 0, "magnetic_order": "none"}, "notes_on_the_results": {"notes": ["Without the coupling, neither edge is a threefold level that lies clear of the other bands, so no split-off energy is given.", "Spins at the valence edge: the band's two branches lie within 1 meV of each other. Near the zone-boundary point k = (1, 0, 0) they have no splitting that is linear in k, or one with a coefficient under 0.05 eV Å. The fit gives about 0.027, which is too small to be resolved here.", "Spins at the conduction edge: the band's two branches lie 5.7 meV apart. The edge lies 0.020 Å⁻¹ from Γ, where time reversal makes them meet, and 1.2 meV lower than the band there. Near Γ they part by 2αk, with a linear coefficient α of 0.18 eV Å along [0 1 0] and next to nothing across it. The spins keep mostly to one axis, along [1 0 0]. Their component along it makes up 97% of their squared length, with each direction of k weighted by its splitting squared. Rashba's pattern makes up 68% of the spins' squared length, with the same weights.", "The remaining notes are on the crystal's structure and ground state.", "Without spin–orbit coupling, a wide gap in r²SCAN of an oxide of Bi is typically within about 10% of the measured edge of absorption."]}, "run_times": {"this_property": ["r²SCAN+SOC single point with band energies (28 atoms, 36 k-points, with a search for the band edges over many further k-points): 1.9 min on 16 vCPUs (AMD EPYC)."]}}